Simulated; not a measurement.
{"formula": "Ca2YSc", "space_group": "P4mm", "property": "magnetic moments under pressure", "method": {"name": "r²SCAN, from cells of slightly less and more volume with the shape and atoms relaxed, at 0 K", "program": "dft", "known_error": "In our tests of r²SCAN on three strongly magnetic metals, the net moment's fall with pressure was within 12% of the measured one in two of them, but three times too small in YFe₂, and in 29 crystals whose d ln m/d ln V was 1 or more, another meta-GGA found no magnetic order in half, and typically differed by a factor of two in the rest."}, "notes": ["The remaining notes are on the crystal's structure and ground state.", "r²SCAN can give a metal moments that are too large, or that the real one lacks, and can choose the wrong order."], "values": {"log_moment_slope_with_log_volume": 0.98, "hydrostatic_bulk_modulus_GPa": 26.9}, "structure": {"cell": {"a": 3.779, "c": 9.902}, "sites": [["Ca", "1a", 0, 0, 0], ["Ca", "1b", 0.5, 0.5, 0.2961], ["Y", "1a", 0, 0, 0.5686], ["Sc", "1b", 0.5, 0.5, 0.7641]], "relaxed_in": "r²SCAN", "starting_structure": "a calculated one from the Alexandria database"}, "ground_state": {"method": "r²SCAN", "program": "dft", "energy_above_hull_meV_per_atom": 104, "magnetic_order": "ferromagnetic"}, "notes_on_the_results": {"notes": ["With 2% less and more volume (steps of 0.02 in ln V), and the shape and atoms relaxed, in the same magnetic order, the pressure changes by +0.55 and −0.52 GPa, which is a bulk modulus of 26.9 GPa. Each 1% of volume changes a by 0.29% and c by 0.42%.", "The integral of the spin density's size, which is 0.31 μB per atom, changes by −1.95% when squeezed and by +1.98% when stretched, so d ln m/d ln V is 0.98. The net moment changes by −0.001 and 0.000 μB per formula unit."]}, "run_times": {"this_property": ["r²SCAN relaxation in a fixed cell, 7 runs (4 atoms, 1,568 k-points, spin-polarised): from 19 s (1 step) to 1.9 min (4 steps) on 16 vCPUs, summing to 5.7 min."]}}